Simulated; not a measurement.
{"formula": "Cu3Nb2O8", "space_group": "P-1", "property": "vacancy", "of": {"defect": "Cu vacancy", "charge": 0}, "method": {"name": "r²SCAN supercell, relaxed in a fixed cell", "program": "dft", "known_error": "In 25 pure metals the vacancy's energy was 0.3 eV from the measured one on average and up to 1.1 eV off, and five vacancies other than O's in compounds with a gap were 0.2 to 1.1 eV too low; no alloy or metallic compound was checked, and of magnetic compounds only two oxides, whose O vacancies were 0.3 and 0.9 eV too high."}, "notes": ["Only the neutral defect was calculated, though in a crystal with a gap a charged one may cost less.", "An element's sites are numbered in the order in which the structure lists them.", "The remaining notes are on the crystal's structure and ground state.", "A crystal with this formula and space group has been made, but this one began from another, predicted structure, and needn't have the same arrangement of atoms.", "r²SCAN can choose the wrong magnetic order, or give one to a crystal that really has none."], "caution": "The crystal's structure or ground state is in some doubt; see the notes after the results.", "values": {"formation_energy_with_its_atom_put_in_its_element_eV": null, "element_as": null, "change_of_net_moment_muB": null}, "structure": {"cell": {"a": 5.714, "b": 5.289, "c": 6.477, "alpha": 79.1, "beta": 95.11, "gamma": 65.28}, "sites": [["Cu", "1a", 0, 0, 0], ["Cu", "2i", 0.2697, 0.154, 0.3383], ["Nb", "2i", 0.3623, 0.367, 0.8364], ["O", "2i", 0.0984, 0.6996, 0.6807], ["O", "2i", 0.2457, 0.1456, 0.0383], ["O", "2i", 0.314, 0.6083, 0.1068], ["O", "2i", 0.3866, 0.1655, 0.6195]], "relaxed_in": "r²SCAN", "starting_structure": "a calculated one from the Open Quantum Materials Database"}, "ground_state": {"method": "r²SCAN", "program": "dft", "energy_above_hull_meV_per_atom": 89, "magnetic_order": "antiferromagnetic"}, "notes_on_the_results": {"notes": ["Its energy isn't settled. It changes the moments of atoms over 5.2 Å away by up to 0.6 μB, so the supercell has left the crystal's magnetic state. In a supercell of 104 atoms that repeats every 10.6 Å, the calculation gave 2.39 eV for the vacancy on Cu1, against fcc Cu (space group Fm-3m). The cell's net moment changed by 1.00 μB. A lone vacancy's energy in this crystal may be very different, so nothing here counts as a value. A learned potential (PET-OMat) gave DFT its first guess. Seven further starting structures for DFT had a new bond between two of the vacancy's anions. Those gave no clearly lower form.", "The remaining notes are on the crystal's structure and ground state.", "The crystal's relaxation moved far from the starting structure.", "Another structure of this formula, one from the Materials Project in space group P-1 too but with its atoms arranged differently, lies 60 meV per atom below the crystal.", "Without a U, the gap in r²SCAN of a compound with moments on an open d shell can be several times too narrow."]}, "run_times": {"this_property": ["The learned potential PET-OMat, relaxations of a supercell with a vacancy (103 atoms, 2 defect positions): 4.1 min on 16 vCPUs (AMD EPYC).", "r²SCAN relaxation in a fixed cell, 13 runs (4 k-points, spin-polarised): from 62 s (104 atoms, 7 steps) to 8.1 min (103 atoms, 18 steps) on 16 vCPUs (Intel Xeon), summing to 46 min.", "r²SCAN single point, 6 runs (spin-polarised): from 14 s (26 atoms, 16 k-points) to 1.9 min (103 atoms, 12 k-points) on 16 vCPUs (Intel Xeon), summing to 5.8 min.", "Together these used 15 vCPU-hours.", "Its runs, timed or not, include those on the perfect crystal, but not any shared ones behind its element's energy."]}}